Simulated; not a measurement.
{"formula": "Li4EuN2", "space_group": "I4_1/amd", "property": "orbital make-up of the electronic states", "method": {"name": "r²SCAN, with Löwdin's projections of the states", "program": "our DFT code", "known_error": "In our tests on 61 crystals, our DFT code and VASP agreed within 0.05 eV on a centre and 1 point on a share nine times in ten, but another choice of orbitals often changes a share by 10 to 60% of itself, and typically moves a centre by 0.1 eV, or by 0.3 for an early metal's d and 0.7 for a metal's p."}, "notes": ["Our DFT code projects the states on free atoms' orbitals, made orthogonal by Löwdin's method, and our own script averages over energy, so counts and shares are approximate.", "A shell's centre is the mean energy of the middle 80% of its filled states, over all its element's atoms, and its marks are the means around their 10% and 90% points. Its count includes its share of the bonds, so a formally empty shell has one too.", "What a shell has below the lowest energy that is counted, as in the 2s bands of N, O and F, is left out, so its count can be short.", "Energies are from the Fermi level, and states are counted down to −12 eV. A shell may have gaps between its marks, so its centre is a mean and needn't be a level. Weight in a distant band can pull a mark far out, and the centre too.", "Densities of states are of both spins, and are converged to about 5%, except beside narrow peaks and in dips. Those at the Fermi level are averaged over about 0.1 eV, so beside a steep edge they take in its tail.", "The rest of the states lies in shells that aren't named, such as most elements' outer s, or in no orbital, as between the atoms. Most metals' empty p shells aren't projected on, so their neighbours' counts and shares take in part of that weight.", "The d shell of Eu is wide enough to take in part of the neighbours' states, so its weight in the filled states and at the Fermi level can be too high.", "These states are calculated without spin–orbit coupling, which would split Eu 4f.", "The remaining notes are on the crystal's structure and ground state.", "r²SCAN can make the volume of a compound of divalent Eu 5% too small. It also binds trivalent Eu too weakly, by about 0.6 eV for each Eu atom beyond its usual error, in our test against measurement.", "r²SCAN can choose the wrong magnetic order in a metal."], "caution": "Some of these results are doubtful; see the notes after them.", "structure": {"origin_choice": 2, "cell": {"a": 3.782, "c": 25.917}, "sites": [["Li", "8e", 0, 0.25, 0.3063], ["Li", "8e", 0, 0.25, 0.7707], ["Eu", "4a", 0, 0.75, 0.125], ["N", "8e", 0, 0.25, 0.0597]], "relaxed_in": "r²SCAN", "starting_structure": "a calculated one, made by putting other elements into a structure from the Materials Project or the Crystallography Open Database and relaxing it with the learned potential PET-OMat"}, "values": {"filled_shells": {"Eu 5d": {"electrons_per_atom": 1.4, "centre_eV": -2.83, "lower_mark_eV": -3.6, "upper_mark_eV": -1.3}, "Eu 4f": {"electrons_per_atom": 6.7, "centre_eV": -0.27, "lower_mark_eV": -0.4, "upper_mark_eV": -0.1}, "N 2p": {"electrons_per_atom": 4.5, "centre_eV": -2.7, "lower_mark_eV": -3.5, "upper_mark_eV": -2.1}}, "states_at_the_fermi_level_per_eV_per_atom": 0.11, "mean_states_per_eV_per_atom_in_ranges_from_the_fermi_level": {"−1.5 to 0 eV": 0.66, "−0.3 to 0 eV": 1.89, "0 to 0.3 eV": 0.055, "0 to 1.5 eV": 0.21}, "shares_at_the_fermi_level_percent": {"Eu 4f": 94, "N 2p": 2, "Eu 5d": 2, "the rest": 3}, "states_at_the_fermi_level_per_eV_per_atom_of_its_element": {"Eu 5d": 0.012, "Eu 4f": 0.71, "N 2p": 0.009}}, "ground_state": {"method": "r²SCAN", "program": "our DFT code", "energy_above_hull_meV_per_atom": 3, "magnetic_order": "ferromagnetic", "kind_of_order_is_decided_in_this_method": false}, "notes_on_the_results": {"notes": ["Averaged over about 0.1 eV, the curve that gives the ranges' means has 0.459 at its own Fermi level, so the figures at the Fermi level depend much on how the states are smeared and sampled.", "Within 1.5 eV of the Fermi level the density of states, per eV and atom and averaged over about 0.1 eV, is highest (2.81) at −0.30 eV. It stays above half of that from −0.42 to −0.08 eV. Unaveraged, it is under 0.002, as in a gap or a very light band, from about −1.83 to −0.98 eV.", "The remaining notes are on the crystal's structure and ground state.", "The magnetic order is undecided, since the lowest states are too close to rank with confidence.", "r²SCAN puts europium's filled 4f states too high, which often closes a gap, and then makes its magnetic order unreliable. In that functional the crystal's electrons nearly fill whole bands, so the real one may well be a semiconductor."]}, "run_times": {"this_property": ["Our DFT code, r²SCAN single point with density of states (14 atoms, 10×10×10 k-mesh, 18×18×18 k-mesh for the density of states, spin-polarised): 47 s on 16 vCPUs (AMD EPYC)."]}}